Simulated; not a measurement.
{"formula": "Ba2Ti2F11", "space_group": "P3_221", "property": "refractive index and optical absorption", "method": {"name": "r²SCAN+U by independent particles, moved to HSE06's gap, without excitons, local fields, phonons or spin–orbit coupling", "program": "dft", "known_error": "We have no test on magnets, and in our tests on 54 other crystals with direct gaps over 1.2 eV, it missed the refractive index measured below the gap by 3% on average."}, "notes": ["HSE06 can hold up moments and open a false gap in a compound that is really a metal, as many with one d electron or a mixed valence are.", "The onsets share the error of HSE06's gap. In our tests on 44 magnetic insulators of 3d metals, HSE06 missed the measured gap, mostly an edge of absorption, by 0.7 eV on average, and was usually too wide.", "The remaining notes are on the crystal's structure and ground state.", "In our tests on five chlorides and bromides, the gap in r²SCAN with a U was up to 1.5 eV too narrow. We have tested no fluoride, whose gap may be several eV too narrow.", "r²SCAN+U can choose the wrong magnetic order, or give one to a crystal that really has none.", "A U can give moments to a compound with one d electron that really has none, as it does the metal SrVO₃, and VO₂, whose ions really pair."], "caution": "Some of these results are doubtful; see the notes after them.", "values": {"refractive_index_at_long_wavelengths": 2.59, "electronic_permittivity": 6.8, "refractive_index_at_589_nm": 1.52, "refractive_index_at_589_nm_by_polarisation": {"across c": 1.54, "along c": 1.48}, "birefringence_at_long_wavelengths": 0.704, "birefringence_at_589_nm": 0.058, "abbe_number": null, "onset_of_direct_absorption_at_1_per_μm_eV": 0.49, "onset_above_band_gap_eV": 0.0, "onset_of_direct_absorption_at_10_per_μm_eV": 0.5, "direct_absorption_at_589_nm_per_μm": 0, "efficiency_of_an_ideal_solar_cell_0.5_μm_thick_by_direct_absorption_percent": 1.3}, "structure": {"cell": {"a": 7.178, "c": 14.833}, "sites": [["Ba", "3a", 0.1929, 0, "2/3"], ["Ba", "3b", 0.4561, 0, "1/6"], ["Ti", "6c", 0.1713, 0.3926, 0.0971], ["F", "3a", 0.7636, 0, "2/3"], ["F", "6c", 0.0129, 0.781, 0.1551], ["F", "6c", 0.0522, 0.494, 0.011], ["F", "6c", 0.1234, 0.2736, 0.5652], ["F", "6c", 0.1674, 0.5303, 0.2041], ["F", "6c", 0.2294, 0.5674, 0.407]], "relaxed_in": "r²SCAN+U (U = 1.4 eV on Ti)", "starting_structure": "a calculated one from the Alexandria database"}, "ground_state": {"method": "r²SCAN+U", "program": "dft", "energy_above_hull_meV_per_atom": 61, "magnetic_order": "ferromagnetic", "kind_of_order_is_decided_in_this_method": false}, "notes_on_the_results": {"notes": ["Every transition is moved up by 0.26 eV, which makes the least direct gap 0.49 eV, as in HSE06. That is also its band gap.", "The transition across r²SCAN+U's least direct gap, at M, is weak: its Kane energy 2|p|²/m is 0.03 eV, as a mean over polarisations (0.02 across c and 0.04 along c). Several states lie at each end, and the Kane energy is summed over those at one end. No transition at that point up to 3.0 eV higher has a mean Kane energy of 1 eV. But absorption is strong just above that gap, so the transition across the least direct gap doesn't describe the edge.", "Up to 7 eV, the mean ε₂, smoothed by 0.1 eV, has a peak of 13 at 0.5 eV.", "The mean index rises by 0.0816 from 656 to 486 nm, for an Abbe number of 6.4, which doesn't count, since the crystal absorbs at or near those wavelengths.", "The mean indices, the absorption, its onsets and the efficiency are from n and k averaged over the three principal polarisations, whose permittivities are the eigenvalues of the complex tensor. The electronic permittivity is the mean of those eigenvalues in the static limit, and so needn't be the mean index squared.", "Sunlight (AM1.5G) offers 66.8 mA/cm² above the band gap of 0.49 eV, of which a film 500 nm thick on a mirror, with no reflection at its front, absorbs 7.9. With only the radiative loss of a perfect absorber with that gap, a film's efficiency would be 1.3%. That is as uncertain as the absorption near the edge.", "At photon energies where a polarisation has a negative ε₁ and an ε₂ under 0.05, it reflects light and hardly absorbs it, so its k counts as zero in the absorption, the onsets and the efficiency. That holds for a uniform film, and for these smeared lines, which have no far tails. Lines with tails could absorb much of that light, and so could a film of very fine grains, unless all three ε₁ are negative. Counting that k would raise the efficiency from 1.3 to 3.9%.", "The shift exceeds the gap that it corrects, so the strength of the absorption near the edge is uncertain. Where that absorption is strong, the index is uncertain too, even at long wavelengths. In a magnet one shift for all transitions is crude, and those within an ion's own shell, which colour many such crystals, are missing.", "The remaining notes are on the crystal's structure and ground state.", "The magnetic order is undecided, since the lowest states are too close to rank with confidence."]}, "run_times": {"this_property": ["HSE06 single point with band energies, 3 runs (45 atoms, 18 k-points, spin-polarised): from 2.2 min (bands at 2 k-points) to 3.9 min (bands at 7 k-points) on 32 vCPUs (AMD EPYC), summing to 8.4 min.", "PBEsol+U single point, 2 runs (45 atoms, 4 k-points, spin-polarised): 27 to 29 s each on 4 vCPUs (AMD EPYC).", "PBEsol+U search for the lowest filling of the orbitals (45 atoms, 4 k-points, spin-polarised, light settings): 3.7 min on 4 vCPUs (AMD EPYC).", "r²SCAN+U single point with independent-particle optics (45 atoms, 72 k-points, 382 bands, k·p interpolation between the k-points, spin-polarised): 2.9 min on 16 vCPUs (AMD EPYC).", "r²SCAN+U single point with independent-particle optics (45 atoms, 72 k-points, 1 k-point for the optics, 112 empty bands, spin-polarised): 2.9 min on 16 vCPUs (AMD EPYC).", "Together these used 6.4 vCPU-hours."]}}